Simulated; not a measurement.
{"step": "Rh(acac)* + O* → Rh(CH3C(O)CHC(CH2)O)* + OH*", "abbreviations": {"acac": "acetylacetonate, C5H7O2"}, "face": "Rh(211)", "about": "Part of a network of reactions for the thermal atomic layer deposition of Rh on itself. The slab was cut from the crystal at rev-vdW-DF2's lattice (a = 3.811 Å), and is 8.4 Å thick, with its lowest 50% of atoms held. It has (111) terraces three atoms wide, between (100) steps. In rev-vdW-DF2's tests of this slab with Cl, CO and an adatom, a finer k-mesh than the energies' moved an energy of adsorption by up to 0.02 eV (1.3%), a wider cell (where the site was the same) by 0.006 eV (0.4%), and more held layers by 0.03 eV (1.7%), where the percentages are of those energies' mean size. The clean slab has no moment in rev-vdW-DF2, but r²SCAN+rVV10 has a magnetic state that is 2 meV an atom lower, which isn't used.", "method": "Plane-wave PAW DFT in our DFT code. rev-vdW-DF2 made the structures and vibrations, from starts that learned potentials proposed, and r²SCAN+rVV10, optB88-vdW and RPBE are single points on those structures. optB88-vdW is close kin to rev-vdW-DF2, so their agreement shows little, and RPBE has no dispersion, so it binds large fragments too weakly. A star marks what is adsorbed. Each fragment is alone in its cell on a clean face, where a film that grows is crowded and rough. Energies are electronic, with no zero-point energy unless they say so. The slab is Rh72, with its lowest 36 atoms held, in a cell of 1.07 nm² by 25 Å, with a dipole correction. Its k-mesh is 2×2 shifted for structures and 3×3 for energies, which are extrapolated from a Gaussian smearing of 0.2 eV. Each energy had a search for lower electronic states. rev-vdW-DF2's also tested for a magnet, and the other methods have spin only where it found one. Wavenumbers are with the slab held still, so by the reduced mass the stretch of a bond to one of its atoms is too low, by up to about half where that atom is much the lighter. Reactants and products are each at their lowest found, and apart, from runs that aren't among those timed here. Atoms count as bonded within 1.22 times the sum of their covalent radii plus 0.1 Å, and hollows of different stacking aren't told apart.", "search": "The learned potential PET-MAD began 18 scans and 40 guesses with the bonds half made, and refined the lowest, which it also tried at 24 other places. Another learned potential climbed from 32 copies of the lowest tops. DFT tried 4 of the lowest paths, and a lower one may exist. Moves between sites and conformers are taken to be faster than the step. One calculator jumped between all these structures, which is the likely cause of any warning on its trajectory's energy.", "known_errors": ["Against 15 barriers of small molecules on Ru, Rh, Ir and NiAl, derived from measurements (three are those of functionals that match molecular beams, one of them RPBE), the mean absolute error was 0.41 eV (46% of the mean size) in rev-vdW-DF2, 0.50 (55%) in r²SCAN+rVV10, 0.35 (39%) in optB88-vdW and 0.16 (18%) in RPBE. On average rev-vdW-DF2 put the 7 from the gas 0.56 eV (77%) too low, the 5 splittings on the surface 0.29 eV (31%) too low and the 3 recombinations 0.28 eV (22%) too high. In rev-vdW-DF2, 29 differences between them of over 0.2 eV (0.87 on average) were 58% off, and 86% had the right sign. So rev-vdW-DF2 missed our pass mark (0.2 eV and 25%, with differences under 50% off and 85% right in sign). RPBE met it. Trends between faces are barely tested. No measured case had a halogen, a precursor or a large ligand, or was on Mo or a silicide.", "In all 26 whole reactions that were checked against tabulated enthalpies (of metal halides, carbonyls and RuO₄), all four methods put the way from the gaseous precursor to the film too far uphill, by a mean 1.6 to 1.9 eV a molecule (47% to 57% of the mean size). Their spread doesn't show this error, and how it's shared among the steps is unknown.", "A random 162 steps were searched again on PET-MAD alone, about three times as hard and from another seed. In rev-vdW-DF2 its top was over 0.1 eV lower (about 14% of a typical barrier) in 24, and that much higher in 11. Only 10 of the lower ones were converged saddles that lead to the products, and those were at most 0.5 eV lower.", "As a test of the program alone, VASP made r²SCAN+rVV10 single points on the same structures for 1099 steps of smaller fragments without spin. Its barriers differed from our DFT code's by a mean 0.004 eV (0.6% of their mean size), and by at most 0.03."], "outcome": "The top is a saddle that was converged on DFT's forces, with a negative curvature along its mode. DFT relaxations from its two sides gave the structures before and after it. Those could stop at 0.05 eV/Å, so either may be a shelf and no true minimum.", "top_above_the_reactants_eV": {"rev-vdW-DF2": 1.07, "r²SCAN+rVV10": 1.02, "optB88-vdW": 1.18, "RPBE": 1.45, "range": "0.43 eV, 36% of their mean size (0.16 eV without RPBE)"}, "reaction_energy_eV": {"rev-vdW-DF2": -0.67, "r²SCAN+rVV10": -0.8, "optB88-vdW": -0.64, "RPBE": -0.43, "range": "0.37 eV, 58% of their mean size (0.16 eV without RPBE)", "signs": "agree"}, "rates": {"about": "By transition-state theory, at kT/h over the highest in free energy of the top and the two sides, with no tunnelling, diffusion or count of equivalent paths. Where two fragments meet, a constant is per site, and is to be multiplied by both coverages. The adsorbate's atoms vibrate harmonically on a rigid slab, with imaginary modes and those under 50 cm⁻¹ raised to that, which understates the entropy of what is loosely bound.", "°C": [200, 300, 400], "forward": {"rev-vdW-DF2_zero_point_change_to_the_top_eV": -0.17, "rev-vdW-DF2_prefactor_over_the_top_at_300_°C_per_s": "7.2e+11", "log10_rate_constant_per_s": {"rev-vdW-DF2": [2.3, 4.0, 5.2], "r²SCAN+rVV10": [2.8, 4.4, 5.6], "optB88-vdW": [1.1, 3.0, 4.4], "RPBE": [-1.7, 0.7, 2.4], "range": [4.5, 3.7, 3.2], "range_without_RPBE": [1.7, 1.4, 1.2]}}, "backward": {"rev-vdW-DF2_zero_point_change_to_the_top_eV": -0.17, "rev-vdW-DF2_prefactor_over_the_top_at_300_°C_per_s": "3.3e+12", "log10_rate_constant_per_s": {"rev-vdW-DF2": [-4.3, -1.3, 0.8], "r²SCAN+rVV10": [-5.1, -2.0, 0.2], "optB88-vdW": [-5.1, -2.0, 0.2], "RPBE": [-5.8, -2.6, -0.3], "range": [1.5, 1.3, 1.1], "range_without_RPBE": [0.8, 0.7, 0.6]}}}, "in_rev-vdW-DF2": {"apart": {"Rh(acac)*": "Rh to 5 Rh; C to 1 Rh (×2); O to 1 Rh", "O*": "O to 2 Rh", "Rh(CH3C(O)CHC(CH2)O)*": "Rh to 5 Rh; C to 1 Rh (×3); O to 1 Rh", "OH*": "O to 2 Rh"}, "along_the_path": {"before": {"eV_against_the_top_on_the_structures_mesh": -1.03, "parting_C2–H3_Å": 1.11, "forming_H3–O16_Å": 2.95, "bonded": "Rh to 5 Rh; O to 1 Rh; C to 1 Rh (×2); O to 2 Rh"}, "top": {"eV_against_the_top_on_the_structures_mesh": 0.0, "parting_C2–H3_Å": 1.38, "forming_H3–O16_Å": 1.42, "bonded": "Rh to 5 Rh; C to 1 Rh (×4); O to 1 Rh; O to 2 Rh"}, "after": {"eV_against_the_top_on_the_structures_mesh": -1.41, "parting_C2–H3_Å": 2.72, "forming_H3–O16_Å": 0.98, "bonded": "Rh to 5 Rh; C to 1 Rh (×3); O to 1 Rh; O to 2 Rh"}}, "at_the_top": {"bonds_to_the_slab_Å": {"Rh1–Rh(s)": [2.55, 2.55, 2.64, 2.65, 2.65], "C2–Rh(s)": [2.35], "C6–Rh(s)": [2.32], "O7–Rh(s)": [2.04], "C8–Rh(s)": [2.13], "C10–Rh(s)": [2.26], "O16–Rh(s)": [1.96, 1.96]}, "own_bonds_Å": {"C2–H3": 1.38, "C2–C6": 1.48, "C6–O7": 1.31, "C6–C8": 1.47, "C8–C10": 1.45, "C10–C11": 1.51, "Rh1–O15": 1.98, "C10–O15": 1.33}, "bader_charge_e": -1.01, "bader_charges_e": {"Rh1": 0.28, "C2": -0.21, "C6": 0.66, "O7": -1.02, "C8": -0.1, "C10": 0.62, "C11": 0.02, "O15": -1.0, "O16": -0.84}, "work_function_eV": {"clean": 5.15, "with_it": 4.87}, "d_band_centre_of_the_bonded_atoms_when_clean_eV": -1.73, "largest_move_of_a_slab_atom_Å": 0.3, "wavenumbers_cm-1": "1549i 73 86 116 125 133 151 175 191 197 203 241 315 328 337 364 385 436 466 536 540 601 616 642 816 848 866 889 959 980 991 1124 1161 1211 1279 1304 1326 1341 1384 1395 1404 1424 2911 2955 2967 3014 3041 3049", "structure_Å": "Rh1 0.00 0.00 0.75; C2 -3.13 -4.18 1.77; H3 -3.92 -4.92 0.92; H4 -2.57 -5.07 2.11; H5 -4.03 -4.00 2.36; C6 -2.25 -3.00 1.75; O7 -0.95 -3.16 1.85; C8 -2.86 -1.68 1.98; H9 -3.93 -1.70 2.19; C10 -2.18 -0.45 2.33; C11 -2.99 0.69 2.89; H12 -2.59 1.65 2.54; H13 -2.91 0.68 4.00; H14 -4.06 0.62 2.62; O15 -0.87 -0.34 2.50; O16 -4.85 -5.99 1.06; Rh(s) -0.98 0.94 -1.41; Rh(s) 1.14 -0.81 -1.39; Rh(s) 1.43 1.71 -0.69; Rh(s) -0.21 -2.54 0.06; Rh(s) -2.46 -0.74 0.10; Rh(s) -2.80 -3.47 -0.45; Rh(s) -6.54 -5.86 0.07; Rh(s) -4.41 -7.62 0.06"}}, "run_times": ["a search for a fragment's poses with the learned potential PET-MAD (87 atoms): 941 s on 16 vCPUs (AMD EPYC).", "a search for a step's saddles with the learned potential PET-MAD (88 atoms): 1,450 s on 16 vCPUs (AMD EPYC).", "rev-vdW-DF2 search for a saddle and its ends in our DFT code, with the learned potential PET-MAD choosing the steps, 2 runs (88 atoms): 997 to 1,095 s each on 16 vCPUs (AMD EPYC, Intel Xeon).", "rev-vdW-DF2 relaxation of a slab in our DFT code (72 atoms): 34 s on 16 vCPUs (AMD EPYC).", "rev-vdW-DF2 single point on a slab in our DFT code, with a search for lower electronic states, 3 runs (72 to 88 atoms): 25 to 1,130 s each on 16 vCPUs (AMD EPYC, Intel Xeon).", "r²SCAN+rVV10 single point on a slab in our DFT code, with a search for lower electronic states, 2 runs (72 to 88 atoms): 122 to 179 s each on 16 vCPUs (AMD EPYC).", "optB88-vdW single point on a slab in our DFT code, with a search for lower electronic states, 2 runs (72 to 88 atoms): 38 to 58 s each on 16 vCPUs (AMD EPYC).", "RPBE single point on a slab in our DFT code, with a search for lower electronic states, 2 runs (72 to 88 atoms): 29 to 264 s each on 16 vCPUs (AMD EPYC, Intel Xeon).", "searches for saddles and their ends with a learned potential, and not DFT (88 atoms): 29 s on one shared H100.", "rev-vdW-DF2 force constants of an adsorbate by finite differences in our DFT code, 3 runs (88 atoms): 474 to 1,659 s each on 16 vCPUs (AMD EPYC, Intel Xeon)."]}